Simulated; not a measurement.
{"formula": "Li6UO6", "space_group": "R-3m", "property": "phonon spectrum", "method": {"name": "harmonic phonons by finite displacements in r²SCAN", "program": "The DFT code for the forces and phonopy 4.13 for the interpolation, with our own scripts for the force constants and sums", "known_error": "In our tests of r²SCAN on insulators without moments, the highest optical frequency at Γ, without any longitudinal shift, was typically 1.3% from the measured one (91 crystals) and the entropy at 298 K 1.2% (62), with nine in ten within about 6 and 4%, but one soft polar mode was 30% too low."}, "notes": ["The force constants are from frozen waves at 4 distinct wavevectors, on a superlattice that is at least 10 Å across.", "The LO–TO splitting is from Born charges and ε∞ found by perturbation theory with r²SCAN.", "The optical frequencies at Γ are without the shift of the longitudinal modes.", "The sums over the modes are given whether or not the crystal survives to each temperature, and leave out anharmonicity and thermal expansion.", "An instability between the calculated wavevectors could be missed, as could a weak one to a uniform strain.", "The Debye temperature is that of a Debye spectrum with the same mean frequency, and can lie far from the usual one, which rests on the sound waves.", "The dispersion's lines are in the reciprocal axes of the conventional cell, and run from Γ up to the wave that doubles the primitive cell. A point with * is interpolated, which is least sure for the lowest branches, and can make a real mode imaginary. At ζ = 0 the longitudinal modes have their shift for that direction.", "Wavevectors q are in the reciprocal axes of the conventional cell. After ≡ comes the shortest equivalent one.", "The vibrations are calculated without spin–orbit coupling, which can shift them with such heavy atoms.", "The remaining notes are on the crystal's structure and ground state.", "Where empty 5f levels set the gap, that in r²SCAN can be far narrower than a hybrid functional's, and we haven't tested it against measurement.", "With spin–orbit coupling a gap in r²SCAN is usually too narrow, so it needn't be nearer the real one than the gap without."], "structure": {"cell": {"a": 8.368, "c": 7.353}, "sites": [["Li", "18f", 0.3551, 0, 0], ["U", "3a", 0, 0, 0], ["O", "18h", 0.1241, 0.8759, 0.1456]], "relaxed_in": "r²SCAN", "starting_structure": "a calculated one from the Materials Project"}, "values": {"has_imaginary_modes": false, "highest_frequency_cm-1": 764, "optical_frequencies_at_gamma_cm-1": [42, 193, 244, 244, 290, 290, 297, 297, 302, 317, 317, 330, 352, 352, 362, 386, 396, 408, 408, 425, 474, 482, 482, 483, 483, 523, 529, 529, 554, 554, 561, 578, 578, 586, 586, 719], "highest_longitudinal_frequency_at_gamma_cm-1": 737, "frequencies_at_zone_boundary_cm-1": {"q = (1/2, 0, 1/2)": [52, 87, 127, 160, 183, 208, 235, 255, 277, 289, 291, 314, 316, 334, 342, 349, 359, 362, 370, 406, 409, 426, 441, 444, 447, 473, 474, 483, 498, 526, 549, 562, 565, 576, 593, 606, 630, 688, 748], "q = (0, 0, 3/2) ≡ (0, 1, 1/2)": [91, 106, 106, 212, 212, 225, 225, 251, 275, 280, 280, 288, 288, 313, 339, 354, 354, 373, 373, 375, 421, 437, 437, 448, 448, 478, 525, 525, 536, 543, 543, 550, 565, 565, 596, 616, 616, 632, 756], "q = (0, 1/2, 1) ≡ (1/2, 1/2, 0)": [97, 109, 123, 149, 206, 206, 244, 250, 278, 294, 298, 302, 310, 312, 322, 328, 334, 356, 395, 401, 403, 429, 438, 463, 479, 484, 497, 500, 514, 521, 525, 525, 548, 585, 592, 634, 643, 660, 763]}, "dispersion_cm-1": {"(ζ, 0, 0)": {"ζ = 0": [0, 0, 0, 42, 193, 244, 244, 290, 291, 297, 297, 302, 317, 318, 330, 352, 358, 362, 386, 396, 408, 408, 425, 474, 482, 483, 483, 511, 523, 529, 554, 554, 561, 575, 578, 586, 586, 719, 732], "ζ = 3/4*": [82, 100, 118, 169, 194, 202, 244, 251, 279, 288, 288, 299, 307, 312, 326, 348, 350, 365, 374, 391, 397, 436, 441, 467, 481, 482, 495, 497, 513, 514, 530, 537, 559, 583, 586, 624, 642, 666, 763], "ζ = 3/2": [97, 109, 123, 149, 206, 206, 244, 250, 278, 294, 298, 302, 310, 312, 322, 328, 334, 356, 395, 401, 403, 429, 438, 463, 479, 484, 497, 500, 514, 521, 525, 525, 548, 585, 592, 634, 643, 660, 763]}, "(ζ, ζ, 0)": {"ζ = 0": [0, 0, 0, 42, 193, 244, 244, 290, 291, 297, 297, 302, 317, 318, 330, 352, 358, 362, 386, 396, 408, 408, 425, 474, 482, 483, 483, 511, 523, 529, 554, 554, 561, 575, 578, 586, 586, 719, 732], "ζ = 1/3*": [64, 92, 119, 165, 168, 228, 241, 251, 277, 286, 296, 310, 312, 324, 330, 341, 341, 355, 380, 387, 413, 427, 431, 468, 481, 485, 499, 503, 505, 525, 529, 536, 551, 584, 588, 620, 625, 679, 760], "ζ = 1/2": [97, 109, 123, 149, 206, 206, 244, 250, 278, 294, 298, 302, 310, 312, 322, 328, 334, 356, 395, 401, 403, 429, 438, 463, 479, 484, 497, 500, 514, 521, 525, 525, 548, 585, 592, 634, 643, 660, 763]}, "(0, 0, ζ)": {"ζ = 0": [0, 0, 0, 42, 193, 244, 244, 290, 290, 297, 297, 302, 317, 317, 330, 352, 352, 362, 386, 396, 408, 408, 436, 474, 482, 482, 483, 483, 529, 529, 554, 554, 561, 578, 578, 586, 586, 719, 737], "ζ = 3/4*": [89, 89, 120, 150, 192, 192, 257, 257, 282, 282, 289, 305, 311, 311, 318, 354, 354, 385, 388, 388, 390, 433, 433, 456, 473, 473, 481, 481, 495, 495, 544, 544, 576, 576, 582, 642, 642, 672, 759], "ζ = 3/2": [91, 106, 106, 212, 212, 225, 225, 251, 275, 280, 280, 288, 288, 313, 339, 354, 354, 373, 373, 375, 421, 437, 437, 448, 448, 478, 525, 525, 536, 543, 543, 550, 565, 565, 596, 616, 616, 632, 756]}}, "density_of_states": {"bin_width_cm-1": 40, "percent_of_modes": [0, 2, 5, 1, 4, 4, 6, 11, 10, 7, 7, 7, 9, 9, 7, 4, 2, 1, 2, 0]}, "mean_frequency_cm-1": 397, "mean_frequency_by_element_cm-1": {"Li": 432, "U": 165, "O": 400}, "debye_temperature_of_the_mean_frequency_K": 761, "widest_gap_cm-1": 13, "branch_groups": [{"branches": 38, "range_cm-1": [0, 719], "kinetic_energy_percent": {"Li": 47, "O": 45}}, {"branches": 1, "range_cm-1": [732, 764], "kinetic_energy_percent": {"O": 75, "Li": 25}}], "zero_point_energy_meV_per_atom": 73.8, "vibrational_free_energy_meV_per_atom": {"50 K": 74, "100 K": 73, "200 K": 67, "298 K": 54, "600 K": -19, "1000 K": -171}, "vibrational_entropy_J_per_K_mol_atoms": {"50 K": 0.7, "100 K": 2.8, "200 K": 9.2, "298 K": 15.5, "600 K": 30.2, "1000 K": 42.2}, "isochoric_heat_capacity_J_per_K_mol_atoms": {"50 K": 1.5, "100 K": 5.3, "200 K": 13.5, "298 K": 18.2, "600 K": 22.9, "1000 K": 24.2}, "isochoric_specific_heat_at_298_K_J_per_g_K": 0.631, "mean_on_site_force_constant_N_per_m": {"Li": 84, "U": 696, "O": 175}, "rms_displacement_along_one_axis_at_298_K_Å": {"Li": 0.112, "U": 0.064, "O": 0.089}, "rms_displacement_along_one_axis_at_0_K_Å": {"Li": 0.081, "U": 0.026, "O": 0.058}, "rms_displacement_by_axis_at_298_K_Å": {"Li": {"c": 0.098, "perpendicular to c": 0.118}, "U": {"c": 0.064, "perpendicular to c": 0.064}, "O": {"c": 0.085, "perpendicular to c": 0.091}}}, "ground_state": {"method": "r²SCAN", "program": "dft", "energy_above_hull_meV_per_atom": 0, "magnetic_order": "none"}, "notes_on_the_results": {"notes": ["The zone's boundary is listed only where a wave doubles the cell. The softest mode there has 64% of its kinetic energy on U, 26% on O and 11% on Li, and moves the atoms mostly perpendicular to c."]}, "run_times": {"this_property": ["r²SCAN single point, 11 runs (13 atoms, 160 k-points): 9 to 43 s each on 4 vCPUs (AMD EPYC), summing to 6.8 min.", "r²SCAN single point, 29 runs (26 atoms, 80 k-points): 17 to 31 s each on 16 vCPUs (AMD EPYC), summing to 11 min.", "r²SCAN DFPT permittivity and Born charges with their ground state (13 atoms, 100 k-points, 192-point k-mesh for the field's response in a reduced basis, 672-point k-mesh for the sum of the electric susceptibility): 76 s on 16 vCPUs (AMD EPYC).", "phonopy, phonon spectrum and thermal properties from given force constants (13 atoms): 3 s on 4 vCPUs (AMD EPYC).", "phonopy, phonon density of states from given force constants (13 atoms): 3 s on 4 vCPUs (AMD EPYC).", "phonopy, phonon dispersion from given force constants (13 atoms): 2 s on 4 vCPUs (AMD EPYC).", "Together these used 3.7 vCPU-hours."]}}